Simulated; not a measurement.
{"formula": "Ca2Zr7O16", "space_group": "R-3", "property": "dielectric response", "method": {"name": "r²SCAN perturbation theory, at 0 K", "program": "dft", "known_error": "In our tests against measurements, in r²SCAN, electronic permittivities under 5, in transition metals' compounds, were typically 10% off (4 crystals), and static ones from 20 to 40 were 16% off (20, mostly measured at room temperature)."}, "notes": ["The indices and the reflectance, at normal incidence, hold well below the gap and above the vibrations, and the polarisability is by Clausius and Mossotti's relation. A single permittivity is a mean over directions, and the single index and the reflectance follow from the mean electronic permittivity. The principal indices are listed lowest first, and the birefringence is their spread.", "Tensors have x along a and y in the plane of a and b, and a Born tensor is that of the atom at its site's listed position, with a row for each direction of the field. An element's sites are numbered in the structure's order.", "The listed frequencies are harmonic, at Γ and transverse, with each degenerate set given once. Stability away from Γ wasn't calculated.", "The remaining notes are on the crystal's structure and ground state.", "The gap in r²SCAN is typically 20 to 30% too narrow, by our tests."], "structure": {"cell": {"a": 6.368, "c": 26.512}, "sites": [["Ca", "6c", 0, 0, 0.3332], ["Zr", "3a", 0, 0, 0], ["Zr", "18f", 0.001, 0.3734, 0.8862], ["O", "6c", 0, 0, 0.2387], ["O", "6c", 0, 0, 0.425], ["O", "18f", 0.0084, 0.2901, 0.9599], ["O", "18f", 0.0141, 0.2906, 0.1361]], "relaxed_in": "r²SCAN", "starting_structure": "a guess, made by putting other elements into another crystal's structure, and relaxing or resizing it with learned potentials"}, "values": {"static_permittivity": 21.1, "electronic_permittivity": 4.48, "ionic_permittivity": 16.6, "refractive_index": 2.12, "principal_refractive_indices": [2.107, 2.107, 2.135], "birefringence": 0.029, "reflectance_below_the_gap": 0.128, "electronic_polarisability_Å3_per_formula_unit": 39.8, "static_permittivity_tensor": [[20.3, 0, 0], [0, 20.3, 0], [0, 0, 22.5]], "electronic_permittivity_tensor": [[4.44, 0, 0], [0, 4.44, 0], [0, 0, 4.56]], "born_charges_e": [{"site": "Ca", "mean": 2.48, "tensor": [[2.3, 0, 0], [0, 2.3, 0], [0, 0, 2.84]]}, {"site": "Zr1", "mean": 5.92, "tensor": [[5.89, -0.06, 0], [0.06, 5.89, 0], [0, 0, 5.99]]}, {"site": "Zr2", "mean": 5.16, "tensor": [[5.4, 0.73, 0.3], [0.71, 4.86, -0.27], [0.16, -0.24, 5.21]]}, {"site": "O1", "mean": -2.74, "tensor": [[-3.29, 0.16, 0], [-0.16, -3.29, 0], [0, 0, -1.63]]}, {"site": "O2", "mean": -2.54, "tensor": [[-2.96, -0.18, 0], [0.18, -2.96, 0], [0, 0, -1.69]]}, {"site": "O3", "mean": -2.68, "tensor": [[-1.89, 0.43, -0.6], [0.41, -2.45, 0.95], [-0.64, 1.03, -3.71]]}, {"site": "O4", "mean": -2.53, "tensor": [[-2.91, -0.29, 0.1], [-0.29, -2.34, 0.03], [-0.03, 0.06, -2.34]]}], "infrared_active_frequencies_cm-1": [116, 142, 149, 177, 192, 210, 252, 255, 257, 273, 300, 305, 346, 358, 382, 383, 440, 460, 476, 515, 548, 593, 635, 713], "permittivity_that_each_adds": [0.29, 0.31, 0.83, 0.34, 0.46, 1.25, 1.72, 0.13, 0.97, 2.34, 0.0, 1.25, 2.61, 1.47, 0.34, 1.13, 0.51, 0.12, 0.05, 0.01, 0.06, 0.28, 0.1, 0.01], "other_optical_frequencies_cm-1": [128, 145, 164, 192, 193, 202, 218, 218, 280, 290, 307, 314, 381, 384, 390, 430, 461, 469, 515, 557, 577, 599, 724, 786], "highest_polar_longitudinal_frequency_cm-1": 746}, "ground_state": {"method": "r²SCAN", "program": "dft", "energy_above_hull_meV_per_atom": 0, "magnetic_order": "none"}, "notes_on_the_results": {"notes": ["Of the 16.6 that the ions add to the mean permittivity, 2.61 comes from the vibration at 346 cm⁻¹ (kinetic energy 62% O and 38% Zr), 2.34 from that at 273 cm⁻¹ (60% O and 39% Zr) and 1.72 from that at 252 cm⁻¹ (51% Zr and 46% O). The lowest vibration that adds 0.1 or more is at 116 cm⁻¹ (41% Zr, 38% Ca and 21% O), and adds 0.29. The polar vibrations' mean frequency, weighted by what each adds and taken over inverse squares, is 251 cm⁻¹.", "The lowest optical vibration's kinetic energy is 41% Zr, 38% Ca and 21% O, and the highest one's 95% O.", "The structure's symmetry forbids piezoelectricity."]}, "run_times": {"this_property": ["r²SCAN DFPT Γ-point phonons, permittivity and Born charges with their ground state (25 atoms, 32 k-points, 32-point k-mesh for the field's response in a reduced basis): 6.0 min on 16 vCPUs (AMD EPYC)."]}}